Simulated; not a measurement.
{"formula": "Co2VSi", "space_group": "Fm-3m", "property": "magnetocrystalline anisotropy and orbital moments", "method": {"name": "r²SCAN with spin–orbit coupling, by second variation with a local stand-in for r²SCAN's exchange–correlation kernel in the spins' response", "program": "dft", "known_error": "We haven't tested its orbital moments against measurements."}, "notes": ["Orbital moments are means over a site's atoms, within atomic spheres, in second variation, and positive where parallel to the atom's spin.", "The finest k-mesh has 1,024 points, with 38 empty bands and a smearing of 0.1 eV.", "The remaining notes are on the crystal's structure and ground state.", "r²SCAN can give a metal moments that are too large, or that the real one lacks, and can choose the wrong order."], "values": {"anisotropy_constant_MJ_per_m3": null, "spin_magnetisation_T": 0.78, "orbital_moments_μB": {"spins along a": {"Co": 0.022, "V": 0.004}}}, "structure": {"cell": {"a": 5.63}, "sites": [["Co", "8c", 0.25, 0.25, 0.25], ["V", "4a", 0, 0, 0], ["Si", "4b", 0.5, 0.5, 0.5]], "relaxed_in": "r²SCAN", "starting_structure": "a calculated one from the Materials Project"}, "ground_state": {"method": "r²SCAN", "program": "dft", "energy_above_hull_meV_per_atom": 0, "magnetic_order": "ferromagnetic"}, "notes_on_the_results": {"notes": ["Spin–orbit coupling is added to the collinear state by second variation. In r²SCAN the spin moments within atomic spheres are Co 1.20, V 0.70 μB.", "The crystal and its order are cubic, so to second order in the coupling no direction is favoured. The fourth-order constant that is left isn't calculated. In a metal it is usually some hundredths of a MJ/m³, but can be much more where an atom has a large orbital moment."]}, "run_times": {"this_property": ["r²SCAN single point with force-theorem magnetic anisotropy (4 atoms, 1,024 k-points, spin-polarised): 13 s on 4 vCPUs (Intel Xeon)."]}}